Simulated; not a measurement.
{"formula": "Sc4SiSe3", "space_group": "I4/mmm", "property": "relaxed structure and formation energy", "method": {"name": "r²SCAN", "program": "dft", "known_error": "On compounds other than oxides and halides in our tests, it missed measured formation enthalpies by 0.06 eV per atom and volumes by 1.6% on average. Its competing phases and elements may have used any of our builds. Put on one zero, their energies agreed within 0.13 meV per atom in nine of ten, but about one magnetic run in fifty ended in another state."}, "notes": ["A learned potential took the relaxation's first steps, and DFT finished it. No distortion of lower symmetry was looked for, except any that an order of spins or orbitals brings, so the crystal may be unstable against one.", "The hull is built from a list of measured and predicted phases of these elements, in the same method. Most of those were relaxed by a learned potential and then loosely by DFT, which in a few left the potential's cell as it was.", "In our tests the cohesive energies of 22 transition metals missed by 0.4 eV per atom on average, and a compound carries its elements' errors in proportion.", "The states at the Fermi level are averaged over about 0.1 eV.", "A label such as Sc1 counts that element's sites, in the structure's order.", "The formation energy is relative to hcp Sc (ferromagnetic in r²SCAN, unlike the real metal; the moments lower that metal by about 40 meV per Sc atom), diamond Si and trigonal Se."], "values": {"formation_energy_eV_per_atom": -1.621, "energy_above_hull_meV_per_atom": 3, "cohesive_energy_eV_per_atom": 5.17, "band_gap_eV": 0.0, "states_at_fermi_level_per_eV_per_atom": 0.41, "unenhanced_sommerfeld_coefficient_mJ_per_K2_per_mol_of_atoms": 0.97, "density_g_per_cm3": 4.52, "volume_Å3_per_atom": 20.44, "magnetic_order": "none", "dimensions_of_bonding": 3, "is_polar": false, "nearest_neighbours_Å": {"Sc–Si": 2.61, "Sc–Se": 2.72}, "neighbours": {"Sc1": "2 Si at 2.72 Å and 4 Se (2 at 2.72 and 2 at 2.75 Å)", "Sc2": "1 Si at 2.61 Å and 5 Se (4 at 2.73 and 1 at 2.89 Å)", "Si": "6 Sc (2 at 2.61 and 4 at 2.72 Å) [octahedron]", "Se1": "6 Sc (4 at 2.72 and 2 at 2.89 Å)", "Se2": "6 Sc (4 at 2.73 and 2 at 2.75 Å)"}, "shortest_distances_of_other_pairs_Å": {"Sc–Sc": 3.78}, "lowest_mixture_of_other_formulas": [{"formula": "Sc3SiSe2", "space_group": "C2/c", "share_of_atoms": 0.5, "formation_energy_eV_per_atom": -1.545, "structure_is_from": "Alexandria"}, {"formula": "Sc6SiSe5", "space_group": "C2/m", "share_of_atoms": 0.5, "formation_energy_eV_per_atom": -1.703, "structure_is_from": "Alexandria"}], "energy_above_that_mixture_meV_per_atom": 3}, "structure": {"cell": {"a": 5.449, "c": 11.011}, "sites": [["Sc", "4c", 0, 0.5, 0], ["Sc", "4e", 0, 0, 0.2375], ["Si", "2a", 0, 0, 0], ["Se", "2b", 0, 0, 0.5], ["Se", "4d", 0, 0.5, 0.25]], "relaxed_in": "r²SCAN", "before_relaxation": {"source": "a calculated one from the Alexandria database", "space_group": "I4/mmm", "cell": {"a": 5.46, "c": 11.008}, "sites": [["Sc", "4c", 0, 0.5, 0], ["Sc", "4e", 0, 0, 0.2389], ["Si", "2a", 0, 0, 0], ["Se", "2b", 0, 0, 0.5], ["Se", "4d", 0, 0.5, 0.25]]}}, "notes_on_the_results": {"notes": ["Through its 4 Se, Sc1 shares edges with 4 Sc, and corners with 12 Sc (Sc–Se–Sc 87 to 180°). Through its 5 Se, Sc2 shares edges with 8 Sc, and corners with 9 Sc (Sc–Se–Sc 87 to 180°). That count leaves out Si.", "Another structure of this formula, one built by analogy with a form of Sc₄SiTe₃, in space group P2/c, lies 4 meV per atom below the crystal, which counts as a tie, and has nearly the same volume.", "The relaxed crystal is itself among the listed phases, one from Alexandria.", "No lower state came from starting with parallel or opposed spins."]}, "run_times": {"relaxation_and_ground_state": ["The learned potential PET-MAD, first guess at the structure, which DFT may not use (8 atoms): 11 s on 4 vCPUs (Intel Xeon).", "r²SCAN single point, 10 runs: from 5 s (8 atoms, 200 k-points, light settings) to 17 s (16 atoms, 100 k-points, spin-polarised, light settings) on 4 vCPUs (AMD EPYC), summing to 94 s.", "r²SCAN single point, 2 runs (16 atoms, 128 k-points, spin-polarised, light settings): 12 to 14 s each on 16 vCPUs (AMD EPYC).", "r²SCAN relaxation (8 atoms, 245 k-points, 5 steps): 15 s on 4 vCPUs (AMD EPYC).", "r²SCAN relaxation (8 atoms, 600 k-points, 3 steps): 9 s on 16 vCPUs (AMD EPYC).", "r²SCAN single point with band energies (8 atoms, 245 k-points, bands at 153 k-points): 13 s on 4 vCPUs (AMD EPYC).", "Together these used 18 vCPU-minutes."]}}